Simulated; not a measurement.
{"formula": "Ru2Si3", "space_group": "Pbcn", "property": "relaxed structure and ground state", "method": {"name": "LAK", "program": "VASP 6.6.1", "in_general": "The crystal is relaxed with density functional theory in VASP, a plane-wave PAW code, using LAK, a meta-GGA functional, with spin. DFT starts from a learned potential's guess (PET-MAD or PET-OMat) where that lies near the starting structure, and from the starting structure too where the guess goes far. A few collinear magnetic orders are tried wherever a moment survives, and the relaxation keeps the starting symmetry unless such an order lowers it. All this is at 0 K, for perfectly ordered crystals, without zero-point energy, spin–orbit coupling, a Hubbard U or long-range dispersion forces. VASP gives the energies, forces and stresses, and our own optimiser moves the atoms and the cell, with the stress corrected for the finite cutoff."}, "values": {"volume_Å3_per_atom": 13.91, "density_g_per_cm3": 6.84, "formation_energy_eV_per_atom": -0.552, "band_gap_eV": 0.75, "least_direct_gap_eV": 0.75, "magnetic_order": "none"}, "structure": {"cell": {"a": 11.135, "b": 8.982, "c": 5.563}, "sites": [["Ru", "4c", 0, 0.0399, 0.25], ["Ru", "4c", 0, 0.5763, 0.25], ["Ru", "8d", 0.2456, 0.1875, 0.2377], ["Si", "8d", 0.0735, 0.2052, 0.9412], ["Si", "8d", 0.1334, 0.3975, 0.395], ["Si", "8d", 0.1794, 0.0628, 0.5876]], "relaxed_in": "LAK", "starting_structure": "a calculated one from the Materials Project", "before_relaxation": {"space_group": "Pbcn", "cell": {"a": 11.091, "b": 8.951, "c": 5.543}, "sites": [["Ru", "4c", 0, 0.0399, 0.25], ["Ru", "4c", 0, 0.5762, 0.25], ["Ru", "8d", 0.2456, 0.1878, 0.2369], ["Si", "8d", 0.0741, 0.2056, 0.9418], ["Si", "8d", 0.1321, 0.3962, 0.3963], ["Si", "8d", 0.1797, 0.0628, 0.5868]]}}, "notes_on_the_results": {"notes": ["Relaxed Ru₂Si₃: space group Pbcn, 40 atoms in the primitive cell, 13.91 Å³ per atom, 6.84 g/cm³", "Neighbours: Ru1 has 8 Si at 2.38 to 2.75 Å and 4 Ru (2 at 2.87 and 2 at 3.04 Å). Ru2 has 6 Si (2 at 2.33, 2 at 2.38 and 2 at 2.48 Å) and 4 Ru (2 at 3.00 and 2 at 3.10 Å). Ru3 has 8 Si (7 at 2.36 to 2.53 and 1 at 3.06 Å) and 4 Ru (3 at 3.00 and 1 at 3.04 Å). Si1 has 5 Ru at 2.38 to 2.58 Å and 3 Si (1 at 2.63, 1 at 2.68 and 1 at 2.80 Å). Si2 has 5 Ru (4 at 2.33 to 2.48 and 1 at 3.06 Å) and 3 Si (1 at 2.72, 1 at 2.77 and 1 at 3.02 Å). Si3 has 5 Ru at 2.36 to 2.75 Å and 4 Si at 2.63 to 2.80 Å.", "Formation energy: −0.552 eV per atom, from hcp Ru (space group P6_3/mmc) and Si (space group Fd-3m).", "Magnetism: no moments survive from a start with parallel spins.", "Band gap (LAK): 0.75 eV, direct, at Γ."]}, "run_times": {"this_calculation": ["The learned potential PET-MAD, first guess at the structure, which DFT may not use (40 atoms): 13 s on 4 vCPUs (AMD EPYC).", "VASP, LAK single point (40 atoms, 8 k-points, spin-polarised, light settings): 22 min on 4 vCPUs (Intel Xeon).", "VASP, LAK single point, 2 runs (40 atoms): 16 min (54 k-points) and 22 min (64 k-points) on 16 vCPUs (AMD EPYC).", "The learned potential PET-OMat, finite-difference Hessian to precondition DFT's relaxation (40 atoms): 16 s on 4 vCPUs (AMD EPYC).", "VASP, LAK relaxation (40 atoms, 24 k-points, 4 steps): 28 min on 16 vCPUs (AMD EPYC).", "VASP, LAK single point with band energies (40 atoms, 54 k-points, bands at 73 k-points): 86 min on 16 vCPUs (AMD EPYC).", "Together these used 42 vCPU-hours."]}}